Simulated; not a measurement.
{"formula": "InICl2", "space_group": "C2/m", "property": "spin–orbit splittings at the band edges", "method": {"name": "r²SCAN with spin–orbit coupling", "program": "dft", "known_error": "In our tests on 11 semiconductors with no atom heavier than tellurium, r²SCAN's split-off energies were typically 5% under the measured ones (in Carrier and Wei, arXiv:cond-mat/0403409), while its gaps are usually too narrow, and its spin splittings have had only one test against measurement (Sakano et al., arXiv:1205.3005)."}, "notes": ["The bands, and so the gap, were made self-consistent with spin–orbit coupling, with no atom moved.", "The crystal has an inversion, which with time reversal keeps every level twofold, so no band's spins are split.", "Coordinates of k are in the reciprocal axes of the conventional cell.", "The remaining notes are on the crystal's structure and ground state.", "The gap of a halide in r²SCAN+rVV10 is typically 25 to 35% too narrow, by our tests.", "With spin–orbit coupling a gap in r²SCAN+rVV10 is usually too narrow, so it needn't be nearer the real one than the gap without."], "structure": {"cell": {"a": 6.423, "b": 12.177, "c": 6.425, "beta": 101.76}, "sites": [["In", "4g", 0, 0.1666, 0], ["I", "4i", 0.2229, 0, 0.2738], ["Cl", "8j", 0.2199, 0.3148, 0.2285]], "relaxed_in": "r²SCAN+rVV10", "starting_structure": "a calculated one from the Open Quantum Materials Database"}, "values": {"r²SCAN_gap_without_the_coupling_eV": 2.81, "r²SCAN_gap_with_the_coupling_eV": 2.61, "valence_top_at": "zone-boundary point k = (0, 1, 0)", "conduction_bottom_at": "near k = (0.58, 0, −0.39)", "valence_spin_splitting_meV": 0, "valence_spin_splitting_coefficient_α_eV_Å": 0, "conduction_spin_splitting_meV": 0, "conduction_spin_splitting_coefficient_α_eV_Å": 0}, "ground_state": {"method": "r²SCAN+rVV10", "program": "dft", "energy_above_hull_meV_per_atom": 2, "magnetic_order": "none"}, "notes_on_the_results": {"notes": ["Without the coupling, neither edge is a threefold level that lies clear of the other bands, so no split-off energy is given."]}, "run_times": {"this_property": ["r²SCAN single point, 2 runs (8 atoms): 8 s (36 k-points) and 17 s (162 k-points) on 4 vCPUs (Intel Xeon).", "r²SCAN single point with band energies, 2 runs (8 atoms, 36 k-points): 6 s (bands at 17 k-points) and 14 s (bands at 94 k-points) on 4 vCPUs (Intel Xeon).", "r²SCAN+SOC single point with band energies (8 atoms, 36 k-points, with a search for the band edges over many further k-points): 12 s on 16 vCPUs (Intel Xeon).", "Together these used 6.2 vCPU-minutes."]}}